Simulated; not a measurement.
{"formula": "Bi2Te2S", "space_group": "R-3m", "property": "point defect", "of": {"defect": "Te on Bi's site"}, "method": {"name": "r²SCAN+rVV10 supercell at one k-point, searched from several starting structures in PBEsol, corrected for its size, and set against HSE06's band edges", "program": "VASP 6.6.1, with our DFT code for the band edges and the permittivity, and pydefect 0.10.1 for the correction", "known_error": "This sort of defect wasn't checked systematically, but donors' levels deeper than 0.1 eV were 0.4 eV from measured ones on average, and anion vacancies' 0.6 eV; formation energies were 0.5 eV off for Schottky and Frenkel pairs, nearly all in halides, and a like calculation of neutral oxygen vacancies was 0.8 eV off."}, "notes": ["Charges from +1 to −1 were calculated, in a supercell of 50 atoms whose images lie 11.3 Å apart. There, at one mean-value k-point, away from Γ, VASP relaxed nine defect structures with PBEsol, and then, with r²SCAN+rVV10, the best at each charge that the defect held. A relaxation stops, often at its first step in the second functional, once it is predicted to gain under 4 meV more in the first or 8 meV in the second, and that gain is counted. One that runs out of steps may have up to 50 meV left. The size correction (after Kumagai and Oba) uses a static permittivity of 16 to 84 by axis.", "The remaining notes are on the crystal's structure and ground state.", "The ground state's two gaps alone don't show whether spin–orbit coupling has inverted the bands.", "Without spin–orbit coupling, the gap in r²SCAN+rVV10 of a compound of Pb, Bi or Po can be far wider than the real one, as it is in PbTe and Bi₂Te₃.", "With spin–orbit coupling a gap in r²SCAN+rVV10 is usually too narrow, unless the bands are inverted, so it needn't be nearer the real one than the gap without."], "caution": "Some of these results are doubtful; see the notes after them.", "values": {"host_band_gap_eV": 0.78, "stable_charges": [1, 0], "further_charges_may_be_stable": true, "transition_levels": [{"charges": "+1/0", "above_valence_band_eV": null, "below_conduction_band_eV": null}], "formation_energy_with_fermi_level_at_valence_band_top_eV": {"+1": 0.1, "0": null, "-1": 1.71}, "formation_energy_with_fermi_level_in_mid_gap_eV": 0.49, "growth_for_these_energies": {"favours_the_defect": "most", "chemical_potentials_from_elements_at_0_K_eV": {"Te": 0.0, "Bi": -0.71}, "in_equilibrium_with": ["elemental Te", "solid Bi₂S₃ from the Materials Project"]}, "opposite_growth": {"chemical_potentials_from_elements_at_0_K_eV": {"Te": -0.47, "Bi": 0.0}, "in_equilibrium_with": ["elemental Bi", "solid Bi₂S₃ from the Materials Project"], "adds_to_formation_energy_eV": 1.18}, "unpaired_electrons": {"+1": 0, "0": 1}}, "structure": {"cell": {"a": 4.256, "c": 30.538}, "sites": [["Bi", "6c", 0, 0, 0.3901], ["Te", "6c", 0, 0, 0.2185], ["S", "3a", 0, 0, 0]], "relaxed_in": "r²SCAN+rVV10", "starting_structure": "a measured one from the Crystallography Open Database"}, "ground_state": {"method": "r²SCAN+rVV10", "program": "our DFT code", "energy_above_hull_meV_per_atom": 0, "magnetic_order": "none"}, "notes_on_the_results": {"notes": ["Aligned by the mean electrostatic potential, HSE06's valence-band top lies 0.16 eV below r²SCAN+rVV10's, and its conduction-band bottom 0.05 eV above r²SCAN+rVV10's, whose gap is 0.57 eV with the supercell's settings. These values leave out spin–orbit coupling, which narrows the ground state's gap by 0.41 eV. Unless it is said below, a deep level stays put while those edges move, so its depth changes by that edge's shift.", "It isn't known whether the defect can turn negative.", "At a charge of +1, it has 3 Te at 2.90 to 2.93 Å and 3 S at 2.96 Å, where Bi had 3 S at 3.01 Å and 3 Te at 3.03 Å. At a charge of 0 the defect has the localised electron. 29% of its orbital is on one Te, with 27% on another Te nearby. The first Te's 3 bonds to Te, of 2.90 to 2.93 Å, change by between −0.06 and +0.33 Å, and its 3 bonds to S, of 2.96 Å, lengthen by between 0.04 and 0.28 Å.", "At a charge of −1 it or the atoms near it can rearrange, but the best such structure that was found misses being stable by 0.09 eV where it comes nearest: it has 2 Te at 2.86 Å and 3 S at 2.98 to 3.26 Å, where Bi had 3 S at 3.01 Å and 3 Te at 3.03 Å.", "These further numbers aren't settled. The distortion that traps the electron costs 0.41 eV, so that its light would peak at 0.33 eV.", "At a charge of 0 the electron is loosely trapped. In our tests such ones came out up to 1.1 eV deeper than in HSE06, so that charge's energy and levels aren't settled.", "These numbers aren't settled, and are only for information. With the Fermi level at the valence-band top, the formation energy came out at 0.83 eV at a charge of 0. A localised carrier's energy is from an orbital of the distorted cell without it, and moves with its band edge from r²SCAN to HSE06. Counted from the valence-band top, the runs put the level (+1/0) at 0.74 eV.", "Places off the site weren't searched at a charge of +1, and so small an ion may lie lower at one. Only the nearest neighbours are listed, so longer bonds may be left out.", "The remaining notes are on the crystal's structure and ground state.", "Learned potentials relaxed some other structures of this formula and put them higher, and DFT didn't calculate them, so one may still be lower."]}, "run_times": {"this_property": ["Our DFT code, r²SCAN single point, 2 runs (5 atoms): 3 s (64 k-points) and 5 s (338 k-points) on 4 vCPUs (AMD EPYC).", "Our DFT code, r²SCAN single point with band energies, 3 runs (5 atoms): from 3 s (169 k-points, bands at 3 k-points) to 6 s (169 k-points, bands at 88 k-points) on 4 vCPUs, summing to 14 s.", "Our DFT code, HSE06 single point with band energies (5 atoms, 100 k-points, bands at 3 k-points): 28 s on 16 vCPUs (AMD EPYC).", "Our DFT code, r²SCAN DFPT Γ-point phonons, permittivity and Born charges with their ground state (5 atoms, 338 k-points, further k-points of its own for the field's response): 2.3 min on 4 vCPUs (Intel Xeon 6975P-C).", "pydefect, finite-size charge corrections, 11 runs: 2 to 3 s each on 4 vCPUs, summing to 24 s.", "Its runs, timed or not, include those on the perfect crystal, and any on an element, but not those behind its hull of competing phases."]}}